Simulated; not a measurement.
{"formula": "LaAg5F8", "space_group": "I-4m2", "property": "orbital make-up of the electronic states", "method": {"name": "r²SCAN, with Löwdin's projections of the states", "program": "our DFT code", "known_error": "In our tests on 61 crystals, our DFT code and VASP agreed within 0.05 eV on a centre and 1 point on a share nine times in ten, but another choice of orbitals often changes a share by 10 to 60% of itself, and typically moves a centre by 0.1 eV, or by 0.3 for an early metal's d and 0.7 for a metal's p."}, "notes": ["Our DFT code projects the states on free atoms' orbitals, made orthogonal by Löwdin's method, and our own script averages over energy, so counts and shares are approximate.", "A shell's centre is the mean energy of the middle 80% of its filled states, over all its element's atoms, and its marks are the means around their 10% and 90% points. Its count includes its share of the bonds, so a formally empty shell has one too.", "What a shell has below the lowest energy that is counted, as in the 2s bands of N, O and F, is left out, so its count can be short.", "Energies are from the valence-band top, and states are counted down to −12 eV. A shell may have gaps between its marks, so its centre is a mean and needn't be a level. Weight in a distant band can pull a mark far out, and the centre too.", "The shares of the highest filled and the lowest empty state are means over any states that are degenerate with them. Those within 0.3 eV can differ, since a flatter band nearby can outweigh that state.", "The d shell of La is wide enough to take in part of the neighbours' states, so its weight in the filled states can be too high.", "The f shell of La is empty in the free atom, so its count is mixed in from other states, and its weight in the filled states depends much on the projection.", "The remaining notes are on the crystal's structure and ground state.", "r²SCAN puts Cu's and Ag's filled d levels too high, so such a compound's gap is typically 1 to 2 eV too narrow, and can close."], "caution": "Some of these results are doubtful; see the notes after them.", "values": {"filled_shells": {"Ag 4d": {"electrons_per_atom": 9.9, "centre_eV": -1.31, "lower_mark_eV": -3.3, "upper_mark_eV": -0.4}, "La 5d": {"electrons_per_atom": 0.9, "centre_eV": -4.32, "lower_mark_eV": -4.9, "upper_mark_eV": -1.6}, "La 4f": {"electrons_per_atom": 0.2, "centre_eV": -3.51, "lower_mark_eV": -4.5, "upper_mark_eV": -0.8}, "F 2p": {"electrons_per_atom": 5.6, "centre_eV": -3.68, "lower_mark_eV": -4.7, "upper_mark_eV": -1.4}}, "shares_within_0.3_eV_of_the_valence_band_top_percent": {"Ag 4d": 74, "F 2p": 25, "the rest": 1}, "shares_within_0.3_eV_of_the_conduction_band_bottom_percent": {"F 2p": 10, "Ag 4d": 7, "the rest": 83}, "shares_of_the_highest_filled_state_percent": {"Ag 4d": 70, "F 2p": 29, "the rest": 1}, "shares_of_the_lowest_empty_state_percent": {"Ag 4d": 8, "F 2p": 8, "the rest": 84}}, "structure": {"cell": {"a": 7.572, "c": 7.46}, "sites": [["Ag", "2a", 0, 0, 0], ["Ag", "8i", 0.2474, 0, 0.3272], ["La", "2c", 0, 0.5, 0.25], ["F", "8i", 0.2014, 0, 0.6492], ["F", "8i", 0.3133, 0, 0.0197]], "relaxed_in": "r²SCAN", "starting_structure": "a calculated one from the Alexandria database"}, "ground_state": {"method": "r²SCAN", "program": "our DFT code", "energy_above_hull_meV_per_atom": 41, "magnetic_order": "none"}, "notes_on_the_results": {"notes": ["The rest of the states lies in shells that aren't named, such as most elements' outer s, or in no orbital, as between the atoms. At the conduction-band bottom it is so large that the named shells are a poor description. Most metals' empty p shells aren't projected on, so their neighbours' counts and shares take in part of that weight."]}, "run_times": {"this_property": ["Our DFT code, r²SCAN single point with density of states (14 atoms, 5×5×5 k-mesh, 11×11×11 k-mesh for the density of states): 29 s on 16 vCPUs (AMD EPYC)."]}}